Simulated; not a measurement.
{"formula": "PaCl4", "space_group": "I4_1/a", "property": "effective masses", "method": {"name": "r²SCAN+rVV10 without spin–orbit coupling or phonons, as the bare bands' conductivity masses, averaged over each edge's carriers at 300 K", "program": "The DFT code and BoltzTraP2 26.3.1"}, "notes": ["A carrier's mass is the harmonic mean over directions.", "The distance to the next band is the least at one k-point, among the states within 0.1 eV of the edge.", "A density-of-states mass is that of one band with both spins which would hold as many carriers.", "The moments are held in their order, which a real crystal may have lost at 300 K. Another order, even of nearly the same energy, can halve or double a heavy mass.", "Values are capped at 50 mₑ. A heavier mass is only rough, and the interpolation's noise can make it far too light.", "In reality an actinide's 5f bands are much changed by spin–orbit coupling and by correlation, which are left out, so the figures for any edge that is made of them are only a rough guide.", "Coordinates of k are in the reciprocal axes of the conventional cell.", "The remaining notes are on the crystal's structure and ground state.", "Few compounds of Pa have been made, so a missing competing phase is likelier than usual.", "A partly filled 5f shell has several states in r²SCAN, and a calculation can end in one that is up to 0.1 eV per atom above the lowest, with another gap and another ranking of the magnetic orders.", "r²SCAN puts the filled 5f levels of protactinium too high and the empty ones too low, so the real gap may be much wider than r²SCAN's, as it was by 1.5 to 2 eV in our tests of three dioxides.", "With spin–orbit coupling a gap in r²SCAN+rVV10 is usually too narrow, so it needn't be nearer the real one than the gap without.", "r²SCAN+rVV10 can choose the wrong magnetic order, or give one to a crystal that really has none."], "caution": "Some of these results are doubtful; see the notes after them.", "values": {"electron_mass_mₑ": 13, "electron_masses_by_direction_mₑ": {"in the ab plane": 13, "along c": 13}, "electron_density_of_states_mass_mₑ": 12, "effective_density_of_conduction_states_at_300_K_per_cm3": 1e+21, "conduction_bottom_at": "near k = (0.22, 0.5, 0)", "distance_to_the_next_conduction_band_of_its_spin_eV": 0.0, "distance_to_the_conduction_bottom_of_the_other_spin_eV": 0.63, "hole_mass_mₑ": "over 50", "hole_masses_by_direction_mₑ": {"in the ab plane": "over 50", "along c": "over 50"}, "hole_density_of_states_mass_mₑ": 26, "effective_density_of_valence_states_at_300_K_per_cm3": 3.4e+21, "valence_top_at": "near k = (0.02, 0.02, 0.59)", "distance_to_the_next_valence_band_of_its_spin_eV": 0.0, "distance_to_the_valence_top_of_the_other_spin_eV": 2.12}, "structure": {"origin_choice": 2, "cell": {"a": 6.322, "c": 12.791}, "sites": [["Pa", "4a", 0, 0.25, 0.125], ["Cl", "16f", 0.1632, 0.0282, 0.2995]], "relaxed_in": "r²SCAN+rVV10", "starting_structure": "a guess, made by putting other elements into another crystal's structure, and relaxing or resizing it with learned potentials"}, "ground_state": {"method": "r²SCAN+rVV10", "program": "dft", "energy_above_hull_meV_per_atom": 0, "magnetic_order": "ferromagnetic"}, "notes_on_the_results": {"notes": ["The valence band comes within 0.02 eV of its top at a point near k = (0.22, 0.5, 0) too.", "Holes, whose edge lies at a point near k = (0.02, 0.02, 0.59): 110 mₑ in the ab plane and 58 along c, with a harmonic mean of 84. Their band comes within 0.02 eV of that edge at a point near k = (0.22, 0.5, 0), where the gap counts as direct. Their density-of-states mass, that of one band with both spins which would hold as many carriers as all their valleys do, is 26.2 mₑ. At the edge's own wavevector, the next band of its spin lies 0.09 eV lower. Among the states within 0.1 eV of the edge, that vertical distance falls to zero. The other spin's edge lies about 2.12 eV lower.", "The gap of these bands, 0.72 eV, is well under HSE06's, 2.87, so their edges may be other states than the real ones, or have other shapes.", "The remaining notes are on the crystal's structure and ground state.", "The ground state's moments on protactinium are the spins alone, without the orbital moments that spin–orbit coupling brings. The real moments on protactinium, and their order, may be quite different, or they may vanish."], "on_the_method": {"known_error": "We have no test on magnets or on bands as narrow as its electrons' and holes', whose masses depend strongly on the functional, and whose real carriers often hop as small polarons."}}, "run_times": {"this_property": ["r²SCAN+rVV10 single point with band energies, 6 runs (10 atoms, 6×6×6 k-mesh, spin-polarised): from 5 s (bands at 2 k-points) to 29 s (bands at 320 k-points) on 16 vCPUs, summing to 95 s.", "BoltzTraP2, band interpolation and Boltzmann transport (10 atoms, 8 bands, 387 irreducible k-points): 10 s on 4 vCPUs (Intel Xeon).", "Together these used 26 vCPU-minutes."]}}